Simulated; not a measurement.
{"film": "amorphous In–Ga–Zn oxide (In:Ga:Zn = 3:1:1)", "defect": "one added H", "method": "Plane-wave PAW DFT in VASP 6.6.1, with the potentials In_d, Ga_d_GW, Zn, O and H, at 450 eV, in a periodic amorphous cell of about 72 metal atoms, made self-consistent at the one k-point (¼, ¼, ¼). Each run begins with a rough one in PBEsol, which in a charged cell gives a BRMIX warning, as it starts from neutral atoms. Every run is a single point at a structure that r²SCAN relaxed in our DFT code, in a cell that a learned potential had quenched. A defect's structure is a minimum from a search about one site. It needn't be the lowest there, nor its charge the stable one. The cell has one defect for about 100 O, and a uniform background cancels any charge. Its O are matched to the perfect film's by the least movement, which also names any vacant site, and a distance from the defect is from the nearest of that site and its H. r²SCAN and LAK are meta-GGAs, and HSE06 is a screened hybrid. A quadrupole coupling, as NMR sees it, is C_Q = eQV_zz/h, where V_zz is the largest principal value in size of the electric field gradient at the nucleus, with the atoms at rest and no spin. η is that tensor's asymmetry, from 0 to 1, and near 1 the sign of C_Q means little. Q is 2.85783 for ²H, −25.58 for ¹⁷O, 772 for ¹¹⁵In, 107 for ⁷¹Ga and 122 for ⁶⁷Zn, in mb (Pyykkö, Mol. Phys. 116, 1328, 2018), the last good to 8%. The cores are frozen, so their polarisation is left out. The atoms described are any H, any hydroxyl's O, the nearest metal to any H on metal and, where electrons are trapped, the nearby metal or pair of metals whose spheres gain most s electrons in r²SCAN. Beside an H, those must also match the metals that hold the electrons in our DFT code. If that leaves no O or no metal, the most changed one is added, which is that within 4 Å whose 1s level the defect moves most, up or down. In, Ga and Zn count as bonded to O within 2.65, 2.35 and 2.5 Å, and to H within 2.45, 2.2 and 2.25, and H to O within 1.3.", "film's_making": "The film is modelled by 8 cubic, periodic and stoichiometric cells of 168 atoms, with no surface and no hydrogen of their own. A learned potential cooled each from a melt, at 10 K/ps from 1,900 to 700 K, at no pressure. r²SCAN relaxed the cells to zero pressure, though a cube keeps a shear stress of about 1 GPa, and aged them: it put a vacancy (neutral, and +2) or a proton at each O, or a hydride beside each metal atom, relaxed, undid that and relaxed again, and kept any form that was over 0.04 eV lower with no O–O or metal–metal bond. A wider search can still find lower ones. A sputtered or ALD film isn't made so, and its structure may differ.", "known_errors": "Against PySCF's r²SCAN with all electrons in 11 small molecules, the gradients at In, Ga and Zn were on average 10 to 12% too small with the usual potentials, and 2 to 4% with semicore ones, which free the next s and p shells. With either they were about 4% too small at O, and 3% too large at H. In four cells of amorphous InGaZnO₄, semicore potentials raised In's by 10%, Ga's by 9% and Zn's by 4%. No value here is corrected for that. In five defects' cells with the usual potentials, a cutoff of 600 eV or four k-points moved an element's in r²SCAN by under 1% on average. No larger cell was tried, and no second code has repeated a film.", "lab_check": "Against seven measured couplings of Zn, Ga and O in crystalline oxides and hydroxides, r²SCAN's median miss was 20%, which misses our bar of 15%, LAK's 20% and HSE06's 18%. r²SCAN's were 20 to 26% too small at three Ga, 43% at the one Zn, and up to 17% too large at three O. With semicore potentials, which we tried afterwards, its median miss was 18%. We found none at In or H, or in a film.", "series": "Quadrupole couplings: added H atoms in amorphous In–Ga–Zn oxide (In:Ga:Zn = 3:1:1)", "cell": {"name": "cell 2, site 72", "atoms_with_no_defect": "In42 Ga14 Zn14 O98", "side_Å": 12.91, "film's_density_g/cm³": 6.27}, "charge": "−1", "hydrogen_is": "a hydroxyl", "atoms_within_4_Å_of_the_defect_or_described_below,_by_their_numbers_in_this_cell,_xyz_in_Å": "H 168: 0.00 0.00 0.00; O 119: -0.10 -0.88 -0.43; O 152: 0.76 1.38 1.13; In 36: 1.85 -1.92 0.09; In 32: 0.10 -0.83 -2.58; O 142: 1.15 1.14 -2.39; In 1: 0.90 2.73 -0.50; Ga 48: 2.34 0.58 1.79; In 10: -2.50 -0.14 1.65; O 138: 3.11 -0.09 0.10; O 97: -1.85 -2.15 1.59; O 128: -2.78 1.64 0.59; O 118: 2.11 -1.29 2.19; O 144: -1.04 0.32 3.16; O 100: 1.83 -1.99 -2.05; O 72: -2.06 1.32 -2.38; In 20: -2.39 -2.68 -0.46; O 105: -3.56 -0.92 -0.21; O 92: 0.61 -3.57 0.75; In 4: 3.19 1.23 -1.56; In 35: 0.14 2.19 3.14; O 124: -0.78 3.90 0.08", "about_this_form": ["Its H is bonded as at charge +1, and metals nearby trap the two further electrons. Except in Ga-rich films with no In, such forms nearly always lie over their site's form at +1 in HSE06, even with the Fermi level at the conduction edge."], "nuclei": [{"nucleus": "²H of atom 168", "is": "a hydroxyl's H", "neighbours_(and_how_many_O_each_metal_has)": "nearest O at 0.980 and 1.94 Å; its O has In at 2.16 Å (5 O), In at 2.27 Å (6 O)", "C_Q_MHz": {"r²SCAN": 0.251, "LAK": 0.25, "HSE06": 0.252}, "η": {"r²SCAN": 0.01, "LAK": 0.01, "HSE06": 0.01}}, {"nucleus": "¹⁷O of atom 119", "is": "a hydroxyl's O", "neighbours_(and_how_many_O_each_metal_has)": "In at 2.16 Å (5 O), In at 2.27 Å (6 O); H at 0.980 Å", "from_the_defect_Å": 0.98, "in_the_perfect_film": "In at 2.08 Å (5 O), In at 2.20 Å (6 O), In at 2.28 Å (6 O)", "moved_from_there_Å": 0.37, "in_the_perfect_film_in_r²SCAN": {"C_Q_MHz": 4.24, "η": 0.03}, "C_Q_MHz": {"r²SCAN": -5.58, "LAK": -5.78, "HSE06": -5.62}, "η": {"r²SCAN": 0.58, "LAK": 0.54, "HSE06": 0.59}}, {"nucleus": "¹¹⁵In of atom 1", "is": "a metal with a share of the trapped electrons", "neighbours": "O at 2.13, 2.13 and 2.49 Å; nearest metal In at 2.95 Å", "from_the_defect_Å": 2.92, "in_the_perfect_film": "O at 2.10, 2.14, 2.19, 2.20, 2.38 and 2.51 Å; nearest metal Zn at 3.32 Å", "moved_from_there_Å": 1.73, "s_electrons_gained_in_r²SCAN": 0.31, "in_the_perfect_film_in_r²SCAN": {"C_Q_MHz": -233, "η": 0.57}, "C_Q_MHz": {"r²SCAN": 383, "LAK": 381, "HSE06": 399}, "η": {"r²SCAN": 0.51, "LAK": 0.56, "HSE06": 0.55}}], "other_atoms_within_4_Å": {"columns": "the atom (and its neighbours), its distance from the defect in Å, C_Q in MHz in the perfect film in r²SCAN, the same here in r²SCAN, LAK and HSE06, and η here in r²SCAN", "rows": ["O 152 (In2Ga) 1.94 4.98 -2.97 -2.87 -3.08 0.95", "In 36 (6 O) 2.67 -104 -84 -83 -89 0.65", "In 32 (5 O) 2.71 301 271 266 281 0.68", "O 142 (In3Ga, was In2Ga) 2.88 4.79 2.41 2.33 2.64 0.58", "Ga 48 (5 O) 3.00 7.4 -7.0 -7.2 -7.3 0.68", "In 10 (5 O) 3.00 -161 164 162 175 0.75", "O 138 (In3Ga) 3.12 -1.49 -1.42 -1.23 -1.57 0.94", "O 97 (In2GaZn, was In2Ga) 3.25 5.75 3.63 3.40 3.81 0.73", "O 128 (In2Ga, was In3Ga) 3.28 3.25 5.93 5.48 6.21 0.25", "O 118 (In3Ga) 3.31 1.10 -1.40 -1.30 -1.51 0.62", "O 144 (In4) 3.34 -1.80 -1.82 -1.64 -1.98 0.13", "O 100 (In2Ga) 3.39 4.17 4.23 3.91 4.46 0.56", "O 72 (In2Zn) 3.41 3.47 3.62 3.43 3.71 0.78", "In 20 (5 O) 3.63 -171 -226 -222 -239 0.25", "O 105 (In4) 3.68 -1.98 2.29 2.04 2.52 0.56", "O 92 (In2Ga) 3.70 5.46 5.40 5.07 5.62 0.69", "In 4 (5 O) 3.76 -154 -81 -79 -87 0.39", "In 35 (6 O) 3.83 -288 -268 -266 -282 0.54", "O 124 (In2Ga2) 3.98 2.92 2.86 2.77 2.98 0.49"]}, "run_times": ["r²SCAN ground state, with core levels and field gradients, in VASP, 2 runs (168 to 169 atoms): 664 to 787 s each on 16 vCPUs (AMD EPYC).", "LAK ground state, with core levels and field gradients, in VASP (169 atoms): 718 s on 16 vCPUs (Intel Xeon).", "HSE06 ground state, with core levels and field gradients, in VASP (169 atoms): 2,708 s on 16 vCPUs (Intel Xeon)."]}